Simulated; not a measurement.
{"material": "amorphous La₀.₆Si₀.₄O₁.₇ on 4H-SiC", "family": "amorphous insulators on GaN and silicon carbide", "design": {"channel": "4H-SiC", "host": "La", "guest": "Si", "share": 0.4, "nitrogen": 0}, "what": "one cell of amorphous La₀.₆Si₀.₄O₁.₇", "formula": "La22O63Si15", "method": "Quenched from the melt with the learned potential PET-MAD, which also gave the vibrations, and relaxed with its cell in r²SCAN (our DFT code). The gap with vibrations is from one snapshot, so its difference from the gap at rest is noisy. A gap is at Γ. It passes over one filled level for every 20 anions, and up to as many empty ones that are spread over fewer than ten atoms. The optical permittivity is from r²SCAN in VASP.", "check_against_measurements": {"summary": "Barriers for holes were compared with 18 photoemission values from three groups, mostly of simple oxides on GaN. A change of insulator within one group's values was 0.63 eV off, against 1.03 eV for predicting no change, but among the metal oxides alone it was hardly better than predicting no change. Barriers for electrons failed the same check (1.6 eV off, no better than no change), and oxynitrides, the interface's own dipole and the other properties are unchecked.", "properties": {"barrier for holes": {"bar": "missed, with an error in a change of 0.63 eV, where 0.5 was allowed and predicting no change gives 1.03", "least_change_taken_as_resolved": "0.65 eV"}}, "failed": {"barrier for electrons": "an error in a change of 1.63 eV, against a bar of 0.50 and 1.60 for predicting no change"}}, "known_limit": "Against 12 measured cases on GaN and SiC, ten of this method's conduction edges were within about 0.8 eV, as often high as low. MgO's was about 3 eV too low, and that of an oxide of Al and Ti 1.5 eV too high. So a change in the barrier for electrons between insulators was no better than predicting none.", "caveats": ["By our own rule, a cell is partly crystallised if its cations' strongest Bragg peak is over half a perfect crystal's. Glassy ones have 0.15 to 0.4 of it, and some lie between.", "The hybrid's gaps of these glasses can miss those of real films by about 2 eV either way. Silica's is 9.9 eV against a measured 8.9 (Afanas'ev and Stesmans, 2000), and MgO's barriers on GaN are 2.3 eV for holes and 0.1 for electrons, against a measured 1.2 and 2.8 (Supardan and colleagues, 2019)."], "quench_ps": 14.4, "partly_crystallised": false, "density_g_cm3": 4.904, "optical_permittivity_zz": 3.342, "gap_ev": {"r2scan": 4.77, "hse06": 5.918, "dielectric_dependent_pbe0": 7.115, "dielectric_dependent_pbe0_with_vibrations": 6.59}, "cations": {"La": {"anions_around": 7.182, "median_bond_angstrom": 2.5}, "Si": {"anions_around": 4.0, "median_bond_angstrom": 1.629}}, "largest_force_left_ev_angstrom": 0.033, "structure_from_learned_potential": {"lattice_angstrom": [[11.516, 0.0, 0.0], [0.0, 11.516, 0.0], [0.0, 0.0, 11.516]], "sites_fractional": [["O", 0.3966, 0.21, 0.2195], ["La", 0.9197, 0.0479, 0.3816], ["La", 0.2775, 0.9706, 0.7259], ["La", 0.4367, 0.4363, 0.2324], ["O", 0.6228, 0.3532, 0.2358], ["O", 0.292, 0.9006, 0.9302], ["O", 0.1029, 0.4205, 0.7463], ["La", 0.9314, 0.8161, 0.8254], ["La", 0.1949, 0.2712, 0.858], ["Si", 0.8, 0.595, 0.9398], ["O", 0.7197, 0.5429, 0.8294], ["O", 0.7085, 0.9096, 0.7485], ["La", 0.5081, 0.5938, 0.7085], ["Si", 0.1807, 0.8138, 0.9584], ["O", 0.3549, 0.5981, 0.853], ["O", 0.1646, 0.1491, 0.2593], ["O", 0.8229, 0.3315, 0.7599], ["O", 0.5496, 0.7472, 0.8304], ["La", 0.6063, 0.2863, 0.4682], ["O", 0.3921, 0.3708, 0.8901], ["Si", 0.5515, 0.7273, 0.276], ["La", 0.4341, 0.7368, 0.0061], ["O", 0.8338, 0.5182, 0.6336], ["O", 0.8579, 0.9911, 0.9378], ["O", 0.3162, 0.7694, 0.6903], ["Si", 0.3382, 0.49, 0.9437], ["O", 0.226, 0.7306, 0.0616], ["Si", 0.7776, 0.7884, 0.3904], ["O", 0.0509, 0.9646, 0.7384], ["La", 0.1101, 0.4311, 0.3353], ["O", 0.5801, 0.0835, 0.161], ["O", 0.4093, 0.267, 0.5916], ["Si", 0.9125, 0.6131, 0.5606], ["O", 0.0175, 0.2502, 0.9737], ["O", 0.5739, 0.9259, 0.9496], ["O", 0.0442, 0.9467, 0.2576], ["O", 0.5815, 0.5917, 0.2704], ["La", 0.0075, 0.4444, 0.0267], ["O", 0.4133, 0.5363, 0.0547], ["O", 0.3494, 0.4859, 0.6392], ["O", 0.9122, 0.118, 0.6198], ["Si", 0.3476, 0.3841, 0.5395], ["Si", 0.0412, 0.0644, 0.6397], ["O", 0.6266, 0.18, 0.9221], ["O", 0.7903, 0.4082, 0.4182], ["O", 0.362, 0.9162, 0.5224], ["La", 0.43, 0.0665, 0.9996], ["O", 0.9681, 0.7046, 0.6494], ["O", 0.7749, 0.73, 0.9719], ["La", 0.9933, 0.3351, 0.6154], ["O", 0.1917, 0.7759, 0.3233], ["O", 0.2318, 0.3552, 0.1845], ["Si", 0.5854, 0.8825, 0.8133], ["O", 0.6271, 0.4176, 0.6686], ["O", 0.2472, 0.1622, 0.0485], ["O", 0.5733, 0.7874, 0.152], ["O", 0.7949, 0.9065, 0.4624], ["O", 0.5136, 0.7505, 0.5737], ["O", 0.3842, 0.9915, 0.2213], ["La", 0.2249, 0.9768, 0.3586], ["O", 0.8441, 0.0675, 0.1706], ["O", 0.3043, 0.6848, 0.4921], ["O", 0.2703, 0.56, 0.3007], ["O", 0.9943, 0.5575, 0.2051], ["O", 0.8806, 0.3408, 0.2175], ["La", 0.5916, 0.9642, 0.5482], ["Si", 0.4765, 0.0907, 0.2578], ["La", 0.7769, 0.5315, 0.2486], ["Si", 0.3778, 0.7824, 0.5657], ["O", 0.0628, 0.8767, 0.0082], ["La", 0.5085, 0.25, 0.7649], ["Si", 0.2545, 0.2176, 0.1781], ["O", 0.2012, 0.465, 0.963], ["La", 0.0454, 0.7538, 0.1888], ["O", 0.4422, 0.4155, 0.4361], ["La", 0.7828, 0.1152, 0.7928], ["O", 0.638, 0.1447, 0.6285], ["O", 0.788, 0.5, 0.0443], ["La", 0.7347, 0.908, 0.0865], ["O", 0.8318, 0.7781, 0.2605], ["O", 0.5206, 0.0997, 0.3895], ["La", 0.0194, 0.0715, 0.0733], ["O", 0.0151, 0.5344, 0.5044], ["O", 0.8254, 0.6723, 0.4603], ["O", 0.4905, 0.9547, 0.7361], ["O", 0.6346, 0.7894, 0.374], ["O", 0.9782, 0.2678, 0.4106], ["O", 0.1339, 0.7519, 0.8419], ["Si", 0.8548, 0.3024, 0.3522], ["O", 0.3496, 0.1312, 0.8268], ["O", 0.4146, 0.7439, 0.3053], ["O", 0.7682, 0.1918, 0.3616], ["La", 0.7181, 0.2314, 0.118], ["Si", 0.2941, 0.6853, 0.3512], ["La", 0.1757, 0.602, 0.7057], ["O", 0.1232, 0.1708, 0.6859], ["O", 0.9359, 0.5948, 0.9008], ["O", 0.091, 0.0164, 0.5156], ["O", 0.2154, 0.3686, 0.4943], ["Si", 0.7532, 0.4475, 0.7262]]}, "structure_after_r2scan": {"lattice_angstrom": [[11.209, -0.172, 0.015], [-0.172, 11.768, -0.113], [0.015, -0.113, 11.518]], "sites_fractional": [["O", 0.4058, 0.2005, 0.2183], ["La", 0.9274, 0.055, 0.38], ["La", 0.2721, 0.9558, 0.7289], ["La", 0.4389, 0.4352, 0.2288], ["O", 0.6289, 0.3595, 0.2219], ["O", 0.2941, 0.9046, 0.9374], ["O", 0.1023, 0.4257, 0.7581], ["La", 0.9245, 0.8263, 0.8194], ["La", 0.1928, 0.269, 0.8617], ["Si", 0.8022, 0.6039, 0.9377], ["O", 0.7185, 0.5482, 0.8276], ["O", 0.7142, 0.9111, 0.7493], ["La", 0.5082, 0.5944, 0.7071], ["Si", 0.1767, 0.8181, 0.9558], ["O", 0.3465, 0.5937, 0.8546], ["O", 0.1678, 0.1355, 0.2643], ["O", 0.8208, 0.3398, 0.7617], ["O", 0.5507, 0.7483, 0.8297], ["La", 0.5986, 0.2798, 0.4709], ["O", 0.3937, 0.3742, 0.8855], ["Si", 0.5518, 0.7277, 0.2774], ["La", 0.4327, 0.7359, 0.0051], ["O", 0.8322, 0.5206, 0.6312], ["O", 0.8556, 0.9977, 0.9404], ["O", 0.3236, 0.7605, 0.6925], ["Si", 0.3395, 0.4884, 0.9455], ["O", 0.2179, 0.7273, 0.0492], ["Si", 0.7822, 0.7874, 0.3898], ["O", 0.0452, 0.985, 0.7443], ["La", 0.1071, 0.4361, 0.3315], ["O", 0.5889, 0.0747, 0.1622], ["O", 0.3997, 0.2713, 0.5963], ["Si", 0.9116, 0.6161, 0.5592], ["O", 0.0015, 0.2448, 0.9704], ["O", 0.5758, 0.9239, 0.9521], ["O", 0.0441, 0.9383, 0.2621], ["O", 0.5785, 0.5949, 0.2798], ["La", 0.9997, 0.445, 0.0151], ["O", 0.422, 0.5387, 0.0525], ["O", 0.3472, 0.4902, 0.6326], ["O", 0.9091, 0.1204, 0.612], ["Si", 0.3401, 0.383, 0.5396], ["Si", 0.042, 0.0756, 0.6393], ["O", 0.6276, 0.1782, 0.9216], ["O", 0.787, 0.4047, 0.42], ["O", 0.3647, 0.9076, 0.527], ["La", 0.4306, 0.0648, 0.9962], ["O", 0.9657, 0.7098, 0.6488], ["O", 0.7784, 0.7371, 0.9661], ["La", 0.9977, 0.3416, 0.6135], ["O", 0.1847, 0.7661, 0.3259], ["O", 0.2377, 0.3432, 0.2014], ["Si", 0.5874, 0.8818, 0.815], ["O", 0.6216, 0.4178, 0.6687], ["O", 0.2443, 0.1638, 0.0518], ["O", 0.5765, 0.7794, 0.1509], ["O", 0.808, 0.9052, 0.4596], ["O", 0.5226, 0.749, 0.5735], ["O", 0.3825, 0.9855, 0.2141], ["La", 0.2291, 0.9656, 0.3597], ["O", 0.8522, 0.0683, 0.1749], ["O", 0.3046, 0.6816, 0.4917], ["O", 0.2752, 0.5589, 0.2977], ["O", 0.995, 0.5552, 0.2004], ["O", 0.8851, 0.342, 0.2185], ["La", 0.5974, 0.9626, 0.5504], ["Si", 0.4797, 0.0816, 0.2559], ["La", 0.7742, 0.5272, 0.2492], ["Si", 0.3834, 0.7768, 0.5665], ["O", 0.0562, 0.8755, 0.0083], ["La", 0.5074, 0.2499, 0.7649], ["Si", 0.2584, 0.2094, 0.1864], ["O", 0.2039, 0.4527, 0.9808], ["La", 0.0397, 0.7507, 0.1848], ["O", 0.4357, 0.4027, 0.4311], ["La", 0.791, 0.1209, 0.7976], ["O", 0.6347, 0.1462, 0.6281], ["O", 0.7859, 0.5141, 0.0427], ["La", 0.7362, 0.9087, 0.0905], ["O", 0.831, 0.7692, 0.2579], ["O", 0.5174, 0.0892, 0.3904], ["La", 0.025, 0.0705, 0.0713], ["O", 0.0195, 0.5409, 0.5068], ["O", 0.824, 0.6722, 0.4588], ["O", 0.4913, 0.9519, 0.7404], ["O", 0.6356, 0.7962, 0.3738], ["O", 0.9781, 0.2713, 0.4098], ["O", 0.1358, 0.7753, 0.8276], ["Si", 0.852, 0.3026, 0.3516], ["O", 0.3435, 0.1265, 0.8264], ["O", 0.4124, 0.7503, 0.3053], ["O", 0.7626, 0.1921, 0.3561], ["La", 0.7246, 0.2266, 0.1172], ["Si", 0.2923, 0.6832, 0.3511], ["La", 0.1708, 0.6044, 0.706], ["O", 0.1179, 0.1877, 0.6852], ["O", 0.942, 0.6018, 0.8988], ["O", 0.1016, 0.0211, 0.522], ["O", 0.202, 0.3692, 0.499], ["Si", 0.7515, 0.4513, 0.7257]]}, "run_times": ["r²SCAN and HSE06 on the channel's crystal in our DFT code (8 atoms): 8 s on 16 vCPUs (Intel Xeon).", "melt, quench and vibrations of the glass with PET-MAD, 6 runs (100 atoms): 1,531 to 2,599 s each on 4 vCPUs (AMD EPYC).", "r²SCAN relaxation of the glass in our DFT code, 6 runs (100 atoms): 172 to 604 s each on 16 vCPUs (AMD EPYC, Intel Xeon).", "levels of the glass in our DFT code, once with HSE06 and twice with dielectric-dependent PBE0, 6 runs (100 atoms): 292 to 605 s each on 16 vCPUs (AMD EPYC, Intel Xeon).", "melt and quench of the insulator on the channel with PET-MAD, 10 runs (269 atoms): 635 to 2,319 s each on 16 vCPUs (AMD EPYC, Intel Xeon).", "r²SCAN relaxation of the stack in our DFT code, 10 runs (365 atoms): 213 to 415 s each on 16 vCPUs (AMD EPYC, Intel Xeon)."]}